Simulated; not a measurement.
{"formula": "Ti5Zn2Ga5", "space_group": "C2/m", "property": "optical response and colour of a metal", "method": {"name": "r²SCAN", "program": "dft", "known_error": "In our tests on 21 metals, its reflectance near 633 nm missed the measured one by 4 percentage points in the median, but by 19 to 28 in copper, TiN and AuAl₂, and in an earlier test by 38 in VN."}, "notes": ["The spectrum is that of independent particles, without local fields or spin–orbit coupling. The free electrons' damping isn't calculated, but taken as 0.1 eV. The transitions between bands are smeared by 0.1 eV, and their lifetimes, which would smooth peaks and dips, are left out.", "A reflectance is a flat surface's at normal incidence, and the colour is that of its mirror reflection in daylight. They and ε are means over polarisations. The film is free-standing and has that mean ε, and the sunlight is AM1.5G. The sphere is far smaller than the wavelength, and a value for a range is a mean over photon energy.", "The lowest plasmon is taken as the first energy at which ε₁ rises through zero with an ε₂ under 2, or under 5 if that zero is sharp. The strongest peak of energy loss can lie far higher. Over 8 eV ε₁ often grazes zero, so the plasmon can be many eV wide, and another zero could have counted. Its energy hasn't been tested against measurement."], "values": {"unscreened_plasma_energy_of_free_electrons_eV": 2.23, "least_unscreened_plasma_energy_over_polarisations_eV": 1.73, "polarisation_of_plasmon_and_onset": "in the direction in which the crystal conducts best", "lowest_plasmon_eV": 16.05, "interband_onset_eV": null, "reflectance_percent": {"450 nm": 45, "550 nm": 50, "633 nm": 52, "650 nm": 52}, "permittivity_at_633_nm": {"ε1": 2.9, "ε2": 21}, "interband_ε2": {"0.5 eV": 64, "0.75 eV": 38, "1 eV": 32, "1.25 eV": 29, "1.5 eV": 26, "2 eV": 20, "3 eV": 13, "5 eV": 16}, "colour_CIELAB": {"L*": 76, "a*": 0, "b*": 5, "C*": 5}, "sunlight_absorbed_by_an_opaque_piece_percent": 46, "daylight_through_a_10_nm_film_percent": 24, "width_of_hyperbolic_range_eV": 0.0, "absorption_of_a_small_sphere_in_water_um2_per_um3": {"400 to 700 nm": 14, "700 to 1350 nm": 4.8}, "mean_interband_ε2_from_800_to_2500_nm": 35}, "structure": {"cell": {"a": 13.64, "b": 4.084, "c": 8.506, "beta": 128.04}, "sites": [["Ti", "2a", 0, 0, 0], ["Ti", "4i", 0.0966, 0, 0.7795], ["Ti", "4i", 0.1767, 0, 0.5265], ["Zn", "4i", 0.3484, 0, 0.9602], ["Ga", "2d", 0, 0.5, 0.5], ["Ga", "4i", 0.2619, 0, 0.21], ["Ga", "4i", 0.432, 0, 0.7321]], "relaxed_in": "r²SCAN", "starting_structure": "a calculated one from the Alexandria database"}, "ground_state": {"method": "r²SCAN", "program": "dft", "energy_above_hull_meV_per_atom": 67, "magnetic_order": "none"}, "notes_on_the_results": {"notes": ["The free electrons' plasma energy is 2.23 eV (2.9 at 9° from c, 1.9 nearly perpendicular to the bc plane and 1.7 along b). The plasmon is given for light polarised in the direction in which the crystal conducts best. That polarisation's ε₁ first rises through zero at 0.95 eV, but with an ε₂ of 33 that is too damped to count as a plasmon. The lowest zero that is sharp, or has little loss, is the plasmon at 16.05 eV.", "Up to 8 eV, the mean ε₂ of the transitions between bands has a local peak of 17 at 5.2 eV. For light polarised in the direction in which the crystal conducts best, the ε₂ of the transitions between bands is already over 1 at 0.3 eV, the lowest energy that is looked at, so no onset is given. A clear window, in which it stays under 1 just above the plasmon, is looked for only where the plasmon lies under 5 eV.", "At 633 nm, depending on the polarisation, the reflectance runs from 50 to 55%, a contrast of 5 points.", "The absorption of a small sphere of it in water has no strong, clear peak between 0.5 and 5 eV, but rises to 31 μm² per μm³ by 5 eV. The sphere's plasmon needs ε₁ near −3.5 and a small ε₂.", "From 2.02 eV to 2.73 eV, ε₁ is negative for one polarisation and positive for another, and that is the widest of several such stretches. But to count as hyperbolic it has to be larger in size than ε₂ in both, and no such range is 0.05 eV wide. Within that stretch it comes nearest at 2.48 eV, where ε is −1.1 + 16i at 24° from c and 4.0 + 16i at 62° from a."]}, "run_times": {"this_property": ["r²SCAN single point with independent-particle optics (12 atoms, 375 k-points, 157 bands, k·p interpolation between the k-points): 71 s on 16 vCPUs (Intel Xeon)."]}}